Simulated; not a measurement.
{"formula": "Rh6Ga2B", "space_group": "Fm-3m", "property": "plasma frequency and Fermi velocity", "method": {"name": "r²SCAN", "program": "The DFT code and BoltzTraP2 26.3.1", "known_error": "In our tests on 28 metals, its plasma frequencies missed the measured ones by 13% in the median and were mostly too high, most of all in the magnets Fe and FeSn, at 1.7 and 2.6 times the measured."}, "notes": ["BoltzTraP2 interpolated the bands from 165 irreducible k-points. The sums over the Fermi surface are at 300 K, without spin–orbit coupling. The plasma frequency is Drude's, unscreened. All electrons are taken to have one mean free path λ, which isn't calculated. Correlations that make electrons heavier are left out."], "values": {"plasma_frequency_eV": 4.82, "rms_fermi_velocity_1e5_m_per_s": 4.36, "resistivity_times_mean_free_path_1e-16_ohm_m2": 9.64}, "structure": {"cell": {"a": 7.825}, "sites": [["Rh", "24e", 0.2579, 0, 0], ["Ga", "8c", 0.25, 0.25, 0.25], ["B", "4a", 0, 0, 0]], "relaxed_in": "r²SCAN", "starting_structure": "a calculated one from the Alexandria database"}, "ground_state": {"method": "r²SCAN", "program": "dft", "energy_above_hull_meV_per_atom": 49, "magnetic_order": "none"}, "notes_on_the_results": {"notes": ["On their own k-mesh, these sums have 0.62 states per eV and atom at the Fermi level."]}, "run_times": {"this_property": ["r²SCAN single point with band energies, 3 runs (9 atoms, 7×7×7 k-mesh): from 9 s (bands at 35 k-points) to 18 s (bands at 165 k-points) on 4 vCPUs (AMD EPYC), summing to 38 s.", "r²SCAN single point with band energies, 2 runs (9 atoms, 7×7×7 k-mesh, bands at 320 k-points): 11 to 12 s each on 16 vCPUs (AMD EPYC).", "BoltzTraP2, band interpolation and Boltzmann transport, 3 runs (9 atoms, 7 bands): from 5 s (35 irreducible k-points) to 6 s (165 irreducible k-points) on 4 vCPUs (AMD EPYC), summing to 16 s.", "Together these used 9.7 vCPU-minutes."]}}